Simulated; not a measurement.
{"formula": "Ba2CeInS5", "space_group": "Cmc2_1", "property": "magnetic ground state among collinear orders", "method": {"name": "r²SCAN+rVV10", "program": "dft", "known_error": "On compounds of Ce, Yb and the actinides in our tests, it told rightly whether a magnet has a net moment or is an antiferromagnet in 29 of 41, and gave moments to 30 of 43 that have no magnetic order. Its competing phases and elements may have used any of our builds. Put on one zero, their energies agreed within 0.13 meV per atom in nine of ten, but about one magnetic run in fifty ended in another state."}, "notes": ["The moments are spins alone, and a site's is that within a sphere whose radius is about 0.4 of its atom's shortest bond.", "r²SCAN leaves the 4f electron of trivalent Ce at the Fermi level, which can make an insulator a metal. A partly filled 4f shell has several states in r²SCAN, and a calculation can end in one that is up to 0.1 eV per atom above the lowest.", "Beside the open 4f shell of trivalent Ce, Eu or Yb, the gap in r²SCAN+rVV10 usually opens at the 4f levels, and was 4 to 8 times too narrow in our tests on five oxides.", "The moment on Ce is the spin alone, without the orbital moment, which opposes the spin and is usually larger."], "caution": "Some of these results are doubtful; see the notes after them.", "values": {"magnetic_order": "antiferromagnetic", "kind_of_order_is_decided_in_this_method": false, "net_moment_μB_per_formula_unit": 0.0, "site_moments_μB": {"Ce": [0.98, -0.98]}, "list_of_orders": [{"order": "the ground state's order (spins opposed in all of the Ce–Ce pairs at 4.21 Å, half at 6.93 Å and half at 9.30 Å)", "energy_meV_per_magnetic_atom": -1.3}, {"order": "spins opposed in none of the Ce–Ce pairs at 4.21 Å, all at 6.93 Å and none at 9.30 Å", "energy_meV_per_magnetic_atom": -0.3}, {"order": "spins opposed in none of the Ce–Ce pairs at 4.21 Å, half at 6.93 Å and none at 9.30 Å", "energy_meV_per_magnetic_atom": -0.2}, {"order": "spins opposed in none of the Ce–Ce pairs at 4.21 Å, none at 6.93 Å and all at 9.30 Å", "energy_meV_per_magnetic_atom": -0.2}, {"order": "parallel spins", "energy_meV_per_magnetic_atom": 0}]}, "structure": {"cell": {"a": 4.213, "b": 18.107, "c": 12.894}, "sites": [["Ba", "4a", 0, 0.1128, 0], ["Ba", "4a", 0, 0.1319, 0.3695], ["Ce", "4a", 0, 0.2113, 0.6659], ["In", "4a", 0, 0.4549, 0.2417], ["S", "4a", 0, 0.0467, 0.6355], ["S", "4a", 0, 0.2888, 0.0213], ["S", "4a", 0, 0.3194, 0.3141], ["S", "4a", 0, 0.3627, 0.6823], ["S", "4a", 0, 0.4934, 0.9138]], "relaxed_in": "r²SCAN+rVV10", "starting_structure": "a calculated one from the Alexandria database"}, "ground_state": {"method": "r²SCAN+rVV10", "program": "dft", "energy_above_hull_meV_per_atom": 7}, "notes_on_the_results": {"notes": ["By their coarse meshes of k-points, the list's energies can be several meV off.", "Started from a learned potential's guess instead, DFT relaxes the crystal into another form, with space group Cmc2_1 and 27.24 Å³ per atom, which is 3 meV per atom lower. That form is antiferromagnetic, with moments of up to 0.99 μB within atomic spheres.", "The magnetic order is undecided, since the lowest states are too close to rank with confidence. One of them has a net moment of 1.0 μB per formula unit, and the values are for another. Spins are opposed in all of the Ce–Ce pairs at 4.21 Å. The spins form (110) layers 1.7 to 2.4 Å apart, two up and two down.", "This is the lowest state found from eight collinear starts. The list's distances and energies, per Ce, are from rougher runs with fewer k-points, on the structure relaxed from parallel spins. With the full k-points, and relaxed only where that promised a gain, this state lies 0.7 meV per Ce below parallel spins. Relaxing this order promised next to no gain, so its structure is the one to which the parallel start relaxed. The list leaves out further states, from −0.2 up."]}}